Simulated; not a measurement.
{"formula": "Mg6ZnGa", "space_group": "I4/mmm", "property": "optical response and colour of a metal", "method": {"name": "r²SCAN", "program": "dft", "known_error": "In our tests on 21 metals, its reflectance near 633 nm missed the measured one by 4 percentage points in the median, but by 19 to 28 in copper, TiN and AuAl₂, and in an earlier test by 38 in VN."}, "notes": ["The spectrum is that of independent particles, without local fields or spin–orbit coupling. The free electrons' damping isn't calculated, but taken as 0.1 eV. The transitions between bands are smeared by 0.1 eV, and their lifetimes, which would smooth peaks and dips, are left out.", "A reflectance is a flat surface's at normal incidence, and the colour is that of its mirror reflection in daylight. They and ε are means over polarisations. The film is free-standing and has that mean ε, and the sunlight is AM1.5G. The sphere is far smaller than the wavelength, and a value for a range is a mean over photon energy.", "The lowest plasmon is taken as the first energy at which ε₁ rises through zero with an ε₂ under 2, or under 5 if that zero is sharp. The strongest peak of energy loss can lie far higher. Over 8 eV ε₁ often grazes zero, so the plasmon can be many eV wide, and another zero could have counted. Its energy hasn't been tested against measurement."], "values": {"unscreened_plasma_energy_of_free_electrons_eV": 7.76, "least_unscreened_plasma_energy_over_polarisations_eV": 7.68, "polarisation_of_plasmon_and_onset": "none, as they are those of the mean ε", "lowest_plasmon_eV": 11.7, "interband_onset_eV": null, "reflectance_percent": {"450 nm": 89, "550 nm": 88, "633 nm": 88, "650 nm": 87}, "permittivity_at_633_nm": {"ε1": -33, "ε2": 14}, "interband_ε2": {"0.5 eV": 85, "0.75 eV": 71, "1 eV": 66, "1.25 eV": 51, "1.5 eV": 27, "2 eV": 13, "3 eV": 3.7, "5 eV": 0.95}, "plasmonic_quality_−ε1/ε2_at_633_nm": 2.3, "colour_CIELAB": {"L*": 95, "a*": 0, "b*": 0, "C*": 0}, "sunlight_absorbed_by_an_opaque_piece_percent": 12, "daylight_through_a_10_nm_film_percent": 19, "width_of_hyperbolic_range_eV": 0.0, "absorption_of_a_small_sphere_in_water_um2_per_um3": {"400 to 700 nm": 5.4, "700 to 1350 nm": 1.4}, "mean_interband_ε2_from_800_to_2500_nm": 57}, "structure": {"cell": {"a": 4.396, "c": 16.809}, "sites": [["Mg", "4e", 0, 0, 0.2491], ["Mg", "8g", 0, 0.5, 0.1104], ["Zn", "2a", 0, 0, 0], ["Ga", "2b", 0, 0, 0.5]], "relaxed_in": "r²SCAN", "starting_structure": "a calculated one from the Alexandria database"}, "ground_state": {"method": "r²SCAN", "program": "dft", "energy_above_hull_meV_per_atom": 54, "magnetic_order": "none"}, "notes_on_the_results": {"notes": ["The free electrons' plasma energy is 7.76 eV (7.7 across c and 7.9 along c). With the transitions between bands, the lowest plasmon lies at 11.70 eV, where the mean ε₁ rises through zero and ε₂, with the free electrons' part, is 0.13.", "The mean ε₂ of the transitions between bands is already over 1 at 0.3 eV, the lowest energy that is looked at, so no onset is given. A clear window, in which it stays under 1 just above the plasmon, is looked for only where the plasmon lies under 5 eV.", "At 633 nm, depending on the polarisation, it reflects 90% across c and 83% along c, a contrast of 7 points.", "The absorption of a small sphere of it in water has no strong, clear peak between 0.5 and 5 eV, but rises to 190 μm² per μm³ by 5 eV. The sphere's plasmon needs ε₁ near −3.5 and a small ε₂."]}, "run_times": {"this_property": ["r²SCAN single point with independent-particle optics (8 atoms, 400 k-points, 200-point k-mesh for the optics, 93 bands, k·p interpolation between the k-points): 56 s on 4 vCPUs (AMD EPYC)."]}}